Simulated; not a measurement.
{"material": "amorphous Ti₅₁Hf₂₆Nb₁₈Al₅", "nominal_atomic_percent": {"Al": 5.0, "Hf": 26.0, "Nb": 18.0, "Ti": 51.0}, "how_its_cells_were_made": "The learned potential PET-MAD-S 1.6 cooled 6 melts of about 100 atoms (starting temperature 2300 to 2600 K) at 28 to 250 K/ps, with its pressure corrected to DFT's, to 45% of their starting temperature, and then to 300 K in a few ps. VASP, in r²SCAN at one k-point, without spin, then relaxed each glass's atoms and volume at 0 K. So fast a quench leaves more disorder than a real glass has, and the composition may really crystallise or unmix.", "cell": "Number 1 of 6. One cell's values scatter about the glass's.", "atoms_in_the_cell": {"Al": 5, "Hf": 25, "Nb": 17, "Ti": 49}, "structure": {"method": "A learned potential's quench, relaxed in r²SCAN by VASP.", "cubic_cell_side_angstrom": 12.158, "positions_angstrom": {"Al": [[4.41, 4.18, 1.18], [8.72, 11.08, 0.01], [3.63, 7.8, 2.77], [7.16, 9.66, 6.94], [5.31, 7.72, 7.35]], "Hf": [[2.11, 7.24, 10.71], [2.25, 2.94, 11.68], [12.06, 3.59, 1.34], [9.54, 1.71, 0.62], [9.66, 8.24, 7.53], [6.98, 0.72, 2.09], [4.78, 10.45, 2.12], [1.97, 11.8, 2.24], [5.36, 2.94, 3.58], [6.9, 5.87, 11.57], [0.07, 7.47, 8.63], [0.91, 10.16, 10.71], [4.05, 0.37, 4.26], [7.33, 4.08, 1.87], [5.91, 11.76, 11.54], [10.53, 6.27, 5.26], [0.95, 7.18, 3.59], [2.57, 9.78, 4.42], [11.42, 10.56, 8.06], [6.37, 2.72, 11.61], [7.8, 9.78, 2.45], [8.8, 3.7, 9.99], [8.31, 6.7, 3.06], [6.85, 11.53, 4.85], [1.33, 0.96, 9.33]], "Nb": [[3.46, 7.17, 5.44], [9.87, 3.54, 3.11], [1.65, 9.09, 1.3], [6.22, 5.3, 8.7], [3.21, 3.4, 5.48], [6.38, 2.59, 8.73], [3.71, 3.35, 8.28], [10.86, 1.56, 8.13], [2.37, 2.51, 2.59], [0.18, 0.84, 0.34], [4.41, 1.28, 1.23], [10.78, 3.27, 5.73], [9.29, 9.78, 5.1], [10.62, 8.56, 3.0], [5.58, 9.91, 9.24], [11.48, 2.79, 10.59], [8.33, 10.36, 9.46]], "Ti": [[4.4, 10.32, 6.54], [4.23, 1.39, 10.0], [1.17, 5.8, 6.21], [12.11, 10.73, 3.96], [11.84, 7.77, 0.3], [1.03, 3.01, 7.12], [2.63, 8.59, 7.95], [4.93, 7.39, 10.09], [8.53, 1.65, 4.43], [11.86, 5.43, 11.14], [8.57, 2.57, 7.11], [2.8, 12.07, 11.68], [6.17, 7.82, 1.66], [3.38, 5.84, 7.93], [9.13, 7.85, 0.49], [8.16, 0.88, 9.98], [8.75, 11.95, 7.25], [8.62, 5.42, 7.51], [6.14, 12.12, 7.98], [6.03, 2.11, 6.09], [11.68, 1.4, 3.19], [9.62, 6.44, 10.01], [10.81, 0.34, 5.64], [4.23, 4.81, 10.54], [7.89, 4.41, 4.88], [9.66, 11.67, 3.06], [2.94, 5.12, 3.41], [3.58, 0.96, 7.15], [6.76, 9.04, 11.61], [4.18, 6.79, 0.43], [7.46, 7.74, 9.1], [3.81, 9.49, 11.68], [11.09, 4.72, 8.09], [3.24, 10.99, 9.16], [5.4, 5.1, 5.98], [10.87, 5.99, 2.24], [5.7, 8.69, 4.46], [11.26, 10.49, 1.0], [5.54, 5.86, 3.37], [0.58, 4.02, 4.17], [7.61, 7.21, 5.77], [0.27, 8.68, 5.94], [1.37, 4.51, 9.38], [10.51, 9.11, 10.4], [1.77, 5.76, 0.94], [1.38, 1.14, 5.01], [1.68, 11.18, 6.88], [10.75, 12.09, 10.44], [9.5, 4.83, 0.33]]}}, "density": {"method": "The volume that VASP's r²SCAN gave after the learned potential's quench.", "known_error": "Against 31 measured amorphous metals it was 3% high on average, and its root-mean-square error in a change was 9%.", "g_per_cm3": 7.88}, "resistivity": {"method": "Calculated by the Kubo–Greenwood formula, in r²SCAN without spin, by our plane-wave PAW DFT code, at 500 eV on a shifted 3×3×3 mesh. The formula's delta function is broadened to a half-width of 0.1 eV at 1/e of its height. The conductivity is averaged over the axes. The structure is VASP's relaxed one, with no thermal motion, so the temperature enters only by the Fermi function. Spin–orbit coupling, localisation beyond the cell, and a real sample's impurities, voids and surfaces are left out.", "known_error": "It narrowly missed our bar on 93 measured amorphous metals with under 40% of Mn, Fe and Co. It was about 10% low on average, and the root-mean-square error of the logarithm was 26% (32% among films), against 53% for one constant. By a split made afterwards, the 71 that are based on transition metals give 21% against 28%, with 83% of clearly different pairs in the right order, where our bar is 85%. All ten that measure over 300 µΩ cm came out at 0.4 to 0.7 of that. Only one of the 93 held nitrogen, and none was a boride or phosphide of an early transition metal.", "cautions": ["Some of these results are doubtful; see the notes after them."], "at_300_k_microohm_cm": 177.0, "at_other_broadenings_microohm_cm": {"0.05 eV": 177.0, "0.2 eV": 167.0, "0.4 eV": 155.0}, "notes_on_the_results": {"cautions": ["In this cell, Bragg reflections are stronger than in most of our glasses, and such partial order can lower the resistivity.", "In this cell, the program found no broadening at which the conductivity is level at 300 K.", "Among the checked alloys that were calculated at 100 to 200 µΩ cm, one constant did as well as this method (22%), so a small difference from another such alloy may not be real."]}}, "density_of_states": {"method": "Our sums over the same levels, in r²SCAN without spin, by our plane-wave PAW DFT code, each broadened by exp(−x²/s²) with s = 0.15 eV, and counting both spins.", "known_error": "It wasn't checked against measurements. A measured Sommerfeld coefficient is larger than the bare one, by the electrons' coupling to vibrations and spins.", "at_the_fermi_level_per_ev_and_atom": 1.1}, "run_times": ["r²SCAN ground state and Kubo–Greenwood sums in our DFT code (96 atoms): 407 s on 16 vCPUs (AMD EPYC)."]}